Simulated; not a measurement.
{"formula": "HfOsSi", "space_group": "Ima2", "property": "electric field gradients and quadrupole couplings", "method": {"name": "r²SCAN", "program": "dft", "known_error": "These runs use's own PAW data, which differ from the ground state's."}, "notes": ["The gradients are for atoms at rest. Vzz is the tensor's principal value of largest size. A coupling is the size of eQVzz/h, for the isotope's tabulated quadrupole moment Q (Stone, IAEA, INDC(NDS)-0833, 2021). A site's number counts its element's sites in the structure's order.", "Spin–orbit coupling is left out, which can move the gradients at and beside Hf and Os. In our tests it moved some heavy elements' by next to nothing, and Bi's in Bi₂Se₃ by over half."], "caution": "Some of these results are doubtful; see the notes after them.", "structure": {"cell": {"a": 7.383, "b": 11.429, "c": 6.633}, "sites": [["Hf", "4b", 0.25, 0.0032, 0], ["Hf", "4b", 0.25, 0.2201, 0.3556], ["Hf", "4b", 0.25, 0.6976, 0.8781], ["Os", "4a", 0, 0, 0.3337], ["Os", "8c", 0.0271, 0.6243, 0.2049], ["Si", "4b", 0.25, 0.0252, 0.5888], ["Si", "8c", 0.0063, 0.6674, 0.5789]], "relaxed_in": "r²SCAN", "starting_structure": "a calculated one from the Materials Project"}, "values": {"sites": {"Hf1": {"Vzz_1e21_V_per_m2": -11.4, "asymmetry": 0.4, "isotope": "177Hf", "quadrupole_coupling_size_MHz": 931, "highest_NQR_line_MHz": 196}, "Hf2": {"Vzz_1e21_V_per_m2": 6.17, "asymmetry": 0.51, "isotope": "177Hf", "quadrupole_coupling_size_MHz": 503, "highest_NQR_line_MHz": 105}, "Hf3": {"Vzz_1e21_V_per_m2": -15.7, "asymmetry": 0.57, "isotope": "177Hf", "quadrupole_coupling_size_MHz": 1283, "highest_NQR_line_MHz": 265}, "Os1": {"Vzz_1e21_V_per_m2": 19.1, "asymmetry": 0.17, "Vzz_axis": "at 42° to its shortest bond (to Si)", "isotope": "189Os", "quadrupole_coupling_size_MHz": 397, "highest_NQR_line_MHz": 200}, "Os2": {"Vzz_1e21_V_per_m2": 7.05, "asymmetry": 0.97, "Vzz_axis": "at 41° to its shortest bond (to Si)", "isotope": "189Os", "quadrupole_coupling_size_MHz": 147, "highest_NQR_line_MHz": 84.0}, "Si1": {"Vzz_1e21_V_per_m2": -2.27, "asymmetry": 0.59}, "Si2": {"Vzz_1e21_V_per_m2": 0.45, "asymmetry": 0.78}}}, "ground_state": {"method": "r²SCAN", "program": "dft", "energy_above_hull_meV_per_atom": 0, "magnetic_order": "none"}, "notes_on_the_results": {"notes": ["By Löwdin's projections in the DFT code, Os1's d orbitals hold 7.13 electrons, and dxy + dx²−y² − (dxz + dyz)/2 − dz² is −0.15, with z along the axis of Vzz; Os2's d orbitals hold 7.13 electrons, and dxy + dx²−y² − (dxz + dyz)/2 − dz² is −0.08, with z along the axis of Vzz. These counts move charge from anions to cations, so they compare only between sites with like neighbours, and to about 0.03 electron. A positive imbalance makes Vzz more positive, but uneven p orbitals, which aren't counted, often outweigh it.", "At Hf1, Hf2, Hf3, Si1 and Si2, a coarser mesh of k-points may change the gradient by up to a quarter, or by 0.04 × 10²¹ V/m² where it is small.", "We haven't compared a gradient at Os1 and Os2 with measurement, so the known error doesn't cover it.", "Where the asymmetry is near 1, Vzz's sign and axis say little."]}, "run_times": {"this_property": ["r²SCAN single point with electric field gradients (18 atoms, 720 k-points): 3.5 min on 4 vCPUs (Intel Xeon).", "r²SCAN single point with electric field gradients on a coarser k-mesh as a check (18 atoms, 384 k-points): 2.0 min on 4 vCPUs (Intel Xeon).", "r²SCAN single point (18 atoms, 384 k-points): 49 s on 16 vCPUs (AMD EPYC).", "Together these used 35 vCPU-minutes."]}}